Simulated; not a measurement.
{"formula": "Pb4Zr3TiO12", "space_group": "Pm", "property": "dielectric response", "method": {"name": "r²SCAN perturbation theory, at 0 K", "program": "dft", "known_error": "In our tests of r²SCAN on salts of Pb or Bi, without spin–orbit coupling, the static permittivity was typically 17% from the measured one and up to 68% (12 crystals), and no electronic permittivity under 10 was compared with a measurement."}, "notes": ["r²SCAN can greatly overstate the polar distortion of a salt of Pb or Bi, and the frequencies and the static permittivity may then be well off.", "The indices and the reflectance, at normal incidence, hold well below the gap and above the vibrations, and the polarisability is by Clausius and Mossotti's relation. A single permittivity is a mean over directions, and the single index and the reflectance follow from the mean electronic permittivity. The principal indices are listed lowest first, and the birefringence is their spread.", "Tensors have x along a and y in the plane of a and b, and a Born tensor is that of the atom at its site's listed position, with a row for each direction of the field. An element's sites are numbered in the structure's order.", "The listed frequencies are harmonic, at Γ and transverse, with each degenerate set given once. Stability away from Γ wasn't calculated.", "The static permittivity is for a cell that keeps its shape, so it leaves out any part from a piezoelectric strain.", "The remaining notes are on the crystal's structure and ground state.", "In a wide-gap oxide of Ti, V, Nb, Ta, Mo or W, the gap in r²SCAN is typically 0 to 15% below the measured edge of absorption, by our tests.", "With spin–orbit coupling a gap in r²SCAN is usually too narrow, so it needn't be nearer the real one than the gap without."], "structure": {"cell": {"a": 4.212, "b": 11.591, "c": 5.823, "beta": 91.01}, "sites": [["Pb", "1a", 0, 0, 0], ["Pb", "1b", -0.0028, 0.5, -0.0048], ["Pb", "2c", 0.9923, 0.2619, 0.4875], ["Zr", "1a", 0.5539, 0, 0.4537], ["Zr", "2c", 0.552, 0.2543, 0.9497], ["Ti", "1b", 0.532, 0.5, 0.451], ["O", "1a", 0.0767, 0, 0.4091], ["O", "1b", 0.1089, 0.5, 0.4264], ["O", "2c", 0.0753, 0.2604, 0.916], ["O", "2c", 0.6038, 0.1205, 0.1707], ["O", "2c", 0.6057, 0.3793, 0.6688], ["O", "2c", 0.6053, 0.1352, 0.6739], ["O", "2c", 0.6121, 0.3836, 0.1927]], "relaxed_in": "r²SCAN", "starting_structure": "a calculated one from the Materials Project"}, "values": {"static_permittivity": 63.9, "electronic_permittivity": 5.64, "ionic_permittivity": 58.2, "refractive_index": 2.37, "principal_refractive_indices": [2.325, 2.395, 2.4], "birefringence": 0.075, "reflectance_below_the_gap": 0.166, "electronic_polarisability_Å3_per_formula_unit": 41.2, "static_permittivity_tensor": [[45.9, 0, 32.3], [0, 74.2, 0], [32.3, 0, 71.5]], "electronic_permittivity_tensor": [[5.54, 0, 0.17], [0, 5.74, 0], [0.17, 0, 5.62]], "born_charges_e": [{"site": "Pb1", "mean": 3.35, "tensor": [[3.26, 0, 0.06], [0, 3.41, 0], [0.06, 0, 3.38]]}, {"site": "Pb2", "mean": 3.42, "tensor": [[3.24, 0, 0.15], [0, 3.44, 0], [0, 0, 3.59]]}, {"site": "Pb3", "mean": 3.41, "tensor": [[3.24, 0.15, 0.02], [0, 3.53, -0.11], [0.08, -0.13, 3.47]]}, {"site": "Zr1", "mean": 5.84, "tensor": [[5.72, 0, 0.24], [0, 6.23, 0], [0.32, 0, 5.56]]}, {"site": "Zr2", "mean": 5.84, "tensor": [[5.81, -0.09, 0.29], [-0.12, 5.93, -0.06], [0.23, 0.08, 5.77]]}, {"site": "Ti", "mean": 5.3, "tensor": [[5.07, 0, 0.44], [0, 5.47, 0], [0.6, 0, 5.34]]}, {"site": "O1", "mean": -3.01, "tensor": [[-4.44, 0, -0.41], [0, -1.97, 0], [-0.39, 0, -2.61]]}, {"site": "O2", "mean": -2.79, "tensor": [[-4.36, 0, -0.5], [0, -1.94, 0], [-0.64, 0, -2.06]]}, {"site": "O3", "mean": -3.07, "tensor": [[-4.5, 0.1, -0.33], [0.15, -2.19, 0], [-0.3, -0.05, -2.53]]}, {"site": "O4", "mean": -3.05, "tensor": [[-2.24, 0.35, 0.02], [0.36, -3.79, 1.09], [0.01, 1.1, -3.14]]}, {"site": "O5", "mean": -3.04, "tensor": [[-2.18, 0.48, -0.16], [0.48, -3.54, 1.2], [-0.1, 1.14, -3.4]]}, {"site": "O6", "mean": -3.1, "tensor": [[-2.13, -0.3, 0.09], [-0.33, -3.85, -1.15], [0.06, -1.16, -3.32]]}, {"site": "O7", "mean": -3.04, "tensor": [[-2.24, -0.21, 0.07], [-0.2, -3.42, -0.98], [0.05, -1.04, -3.46]]}], "infrared_active_frequencies_cm-1": [28, 37, 38, 53, 63, 64, 67, 70, 73, 81, 83, 85, 122, 126, 143, 146, 154, 167, 186, 196, 198, 210, 215, 217, 227, 234, 243, 250, 257, 260, 261, 273, 273, 279, 286, 290, 293, 306, 309, 340, 342, 374, 401, 410, 438, 497, 498, 501, 502, 526, 531, 566, 567, 623, 723, 730, 774], "permittivity_that_each_adds": [0.1, 5.01, 0.1, 0.33, 1.53, 4.61, 1.12, 2.83, 2.34, 10.8, 1.32, 8.75, 0.0, 0.14, 0.05, 0.59, 0.02, 0.54, 0.27, 1.45, 0.15, 1.82, 2.96, 2.84, 0.63, 0.35, 0.39, 0.02, 2.36, 0.99, 0.07, 0.09, 0.1, 0.1, 0.0, 0.11, 0.17, 0.06, 0.1, 0.67, 0.06, 0.19, 0.02, 0.03, 0.0, 0.54, 0.68, 0.09, 0.11, 0.12, 0.11, 0.0, 0.18, 0.18, 0.0, 0.01, 0.0], "other_optical_frequencies_cm-1": [], "highest_polar_longitudinal_frequency_cm-1": 774}, "measured": ["Measured on PbZr0.75Ti0.25O3 (alloy): static permittivity 380 (ceramic, doped with 1 mol% Nb2O5)."], "ground_state": {"method": "r²SCAN", "program": "dft", "energy_above_hull_meV_per_atom": 31, "magnetic_order": "none"}, "notes_on_the_results": {"notes": ["Of the 58.2 that the ions add to the mean permittivity, 10.8 comes from the vibration at 81 cm⁻¹ (kinetic energy 54% Pb and 32% O), 8.75 from that at 85 cm⁻¹ (54% Pb, 32% O and 10% Zr) and 5.01 from that at 37 cm⁻¹ (93% Pb). The lowest vibration that adds 0.1 or more is at 28 cm⁻¹ (89% Pb), and adds 0.10. The polar vibrations' mean frequency, weighted by what each adds and taken over inverse squares, is 75 cm⁻¹.", "The lowest optical vibration's kinetic energy is 89% Pb, and the highest one's 98% O."]}, "run_times": {"this_property": ["r²SCAN DFPT Γ-point phonons, permittivity and Born charges with their ground state (20 atoms, 40 k-points, further k-points of its own for the field's response): 7 s on one H100 GPU.", "r²SCAN DFPT Γ-point phonons with their ground state (20 atoms, 150 k-points): 8 s on one H100 GPU.", "Together these used 15 s of an H100."]}}